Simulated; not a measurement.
{"formula": "SnBr2", "space_group": "Pnma", "property": "spin–orbit splittings at the band edges", "method": {"name": "r²SCAN with spin–orbit coupling", "program": "dft", "known_error": "In our tests on 11 semiconductors with no atom heavier than tellurium, r²SCAN's split-off energies were typically 5% under the measured ones (in Carrier and Wei, arXiv:cond-mat/0403409), while its gaps are usually too narrow, and its spin splittings have had only one test against measurement (Sakano et al., arXiv:1205.3005)."}, "notes": ["The bands, and so the gap, were made self-consistent with spin–orbit coupling, with no atom moved.", "The crystal has an inversion, which with time reversal keeps every level twofold, so no band's spins are split.", "Coordinates of k are in the reciprocal axes of the conventional cell.", "The remaining notes are on the crystal's structure and ground state.", "The gap of a halide in r²SCAN+rVV10 is typically 25 to 35% too narrow, by our tests."], "structure": {"cell": {"a": 8.572, "b": 4.182, "c": 10.435}, "sites": [["Sn", "4c", 0.1246, 0.25, 0.1683], ["Br", "4c", 0.0119, 0.25, 0.68], ["Br", "4c", 0.3333, 0.25, 0.4483]], "relaxed_in": "r²SCAN+rVV10", "starting_structure": "a calculated one from the Materials Project"}, "values": {"r²SCAN_gap_without_the_coupling_eV": 2.75, "r²SCAN_gap_with_the_coupling_eV": 2.67, "valence_top_at": "near k = (0, 0, 0.16)", "conduction_bottom_at": "near k = (0.15, 0, 0.2)", "valence_spin_splitting_meV": 0, "valence_spin_splitting_coefficient_α_eV_Å": 0, "conduction_spin_splitting_meV": 0, "conduction_spin_splitting_coefficient_α_eV_Å": 0}, "measured": ["Measured: band gap 3.4 eV (powder, 300 K, diffuse reflectance).", "Measured: band gap 3.4 eV."], "ground_state": {"method": "r²SCAN+rVV10", "program": "dft", "energy_above_hull_meV_per_atom": 0, "magnetic_order": "none"}, "notes_on_the_results": {"notes": ["Without the coupling, neither edge is a threefold level that lies clear of the other bands, so no split-off energy is given."]}, "run_times": {"this_property": ["r²SCAN single point, 2 runs (12 atoms): 6 s (36 k-points) and 11 s (120 k-points) on 4 vCPUs.", "r²SCAN single point with band energies (12 atoms, 36 k-points, bands at 66 k-points): 6 s on 16 vCPUs (AMD EPYC).", "r²SCAN single point with band energies, 3 runs (12 atoms, 36 k-points): from 7 s (bands at 10 k-points) to 9 s (bands at 18 k-points) on 4 vCPUs, summing to 24 s.", "r²SCAN+SOC single point with band energies (12 atoms, 36 k-points, with a search for the band edges): 5.7 min on 16 vCPUs (AMD EPYC).", "Together these used 95 vCPU-minutes."]}}